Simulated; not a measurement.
{"formula": "AgGa6Al12", "space_group": "R-3", "property": "Bader charges", "method": {"name": "r²SCAN, with Bader's analysis of the density", "program": "our DFT code", "known_error": "In our tests on over 100 crystals, our DFT code's and VASP's mean charges of an element differed by 0.01 e in the median, and by about 0.3 e at most, in perchlorates, where our DFT code's match a calculation with all the electrons."}, "notes": ["A Bader charge is not an oxidation state: in a salt it's usually smaller, and in an alloy it also counts how the atoms share the space.", "Our own script averages the atoms' charges, and gives any maximum of the density on a bond between two like atoms of a non-metal or metalloid to those atoms.", "Electrons between the atoms, as in an electride, count as an atom's unless the density has a maximum there."], "values": {"mean_charges_e": {"Ag": -1.43, "Ga": -0.69, "Al": 0.47}, "mean_basin_volumes_Å3": {"Ag": 21.9, "Ga": 21.6, "Al": 15.0}}, "structure": {"cell": {"a": 11.692, "c": 8.403}, "sites": [["Ag", "3a", 0, 0, 0], ["Ga", "18f", -0.0119, 0.2235, 0.4398], ["Al", "18f", 0.0209, 0.8702, 0.2628], ["Al", "18f", 0.0649, 0.5864, 0.6246]], "relaxed_in": "r²SCAN", "starting_structure": "a calculated one from the Alexandria database"}, "ground_state": {"method": "r²SCAN", "program": "our DFT code", "energy_above_hull_meV_per_atom": 119, "magnetic_order": "none"}, "run_times": {"this_property": ["Our DFT code, r²SCAN single point with Bader charges (19 atoms, 7×7×7 k-mesh): 16 s on 16 vCPUs (AMD EPYC)."]}}